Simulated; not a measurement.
{"formula": "HfZn4", "space_group": "Imma", "property": "electric field gradients and quadrupole couplings", "method": {"name": "r²SCAN", "program": "dft", "known_error": "In our tests on 74 crystals, 83 quadrupole couplings of various elements lay typically 10% from the measured ones, and within 25% four times in five, though small ones can be far off."}, "notes": ["The gradients are for atoms at rest. Vzz is the tensor's principal value of largest size. A coupling is the size of eQVzz/h, for the isotope's tabulated quadrupole moment Q (Stone, IAEA, INDC(NDS)-0833, 2021). A site's number counts its element's sites in the structure's order.", "Spin–orbit coupling is left out, which can move the gradients at and beside Hf. In our tests it moved some heavy elements' by next to nothing, and Bi's in Bi₂Se₃ by over half."], "caution": "Some of these results are doubtful; see the notes after them.", "values": {"sites": {"Hf": {"Vzz_1e21_V_per_m2": -12.2, "asymmetry": 0.05, "isotope": "177Hf", "quadrupole_coupling_size_MHz": 998, "highest_NQR_line_MHz": 214}, "Zn1": {"Vzz_1e21_V_per_m2": 5.63, "asymmetry": 0.53, "Vzz_axis": "at 58° to its shortest bond (to Zn)", "isotope": "67Zn", "quadrupole_coupling_size_MHz": 16.6, "highest_NQR_line_MHz": 4.75}, "Zn2": {"Vzz_1e21_V_per_m2": -5.61, "asymmetry": 0.67, "Vzz_axis": "along b (towards a neighbouring Hf)", "isotope": "67Zn", "quadrupole_coupling_size_MHz": 16.6, "highest_NQR_line_MHz": 4.63}, "Zn3": {"Vzz_1e21_V_per_m2": 6.03, "asymmetry": 0.24, "Vzz_axis": "along b", "isotope": "67Zn", "quadrupole_coupling_size_MHz": 17.8, "highest_NQR_line_MHz": 5.28}}}, "structure": {"cell": {"a": 4.198, "b": 5.733, "c": 12.957}, "sites": [["Hf", "4e", 0, 0.25, 0.3927], ["Zn", "4a", 0, 0, 0], ["Zn", "4e", 0, 0.25, 0.6128], ["Zn", "8h", 0, 0.0012, 0.8005]], "relaxed_in": "r²SCAN", "starting_structure": "a calculated one from the Alexandria database"}, "ground_state": {"method": "r²SCAN", "program": "dft", "energy_above_hull_meV_per_atom": 34, "magnetic_order": "none"}, "notes_on_the_results": {"notes": ["At Hf, a coarser mesh of k-points may change the gradient by up to a quarter, or by 0.04 × 10²¹ V/m² where it is small."]}, "run_times": {"this_property": ["r²SCAN single point with electric field gradients, 2 runs (10 atoms): 15 s (1,125 k-points) and 28 s (2,560 k-points) on 16 vCPUs (AMD EPYC)."]}}